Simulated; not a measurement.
{"step": "Al(Me-amd)(CH3)* → Al(CH3)* + Me-amd*", "abbreviations": {"Me-amd": "N,N'-dimethylacetamidinate, C4H9N2"}, "face": "CoAl(110)", "about": "Part of a network of reactions for the thermal atomic layer deposition of CoAl on itself. The slab was cut from the crystal at rev-vdW-DF2's lattice (a = 2.839 Å), and is 6.2 Å thick, with its lowest 50% of atoms held and Al and Co outermost. It's the face that NiAl and RhAl have lowest in rev-vdW-DF2, and its surface energy is 5% above that of CoAl's own lowest, (210), at the middle of the film's range of chemical potentials. In rev-vdW-DF2's tests of this slab with Cl, CO and an adatom, a finer k-mesh than the energies' moved an energy of adsorption by up to 0.02 eV (0.8%), a wider cell (where the site was the same) by 0.006 eV (0.3%), and more held layers by 0.04 eV (1.9%), where the percentages are of those energies' mean size. The clean slab has no moment in rev-vdW-DF2, but r²SCAN+rVV10 has a magnetic state that is 41 meV an atom lower, which isn't used.", "method": "Plane-wave PAW DFT in our DFT code. rev-vdW-DF2 made the structures and vibrations, from starts that learned potentials proposed, and r²SCAN+rVV10, optB88-vdW and RPBE are single points on those structures. optB88-vdW is close kin to rev-vdW-DF2, so their agreement shows little, and RPBE has no dispersion, so it binds large fragments too weakly. A star marks what is adsorbed. Each fragment is alone in its cell on a clean face, where a film that grows is crowded and rough. Energies are electronic, with no zero-point energy unless they say so. The slab is Al32Co32, with its lowest 32 atoms held, in a cell of 0.91 nm² by 25 Å, with a dipole correction. Its k-mesh is 2×2 shifted for structures and 3×3 shifted for energies, which are extrapolated from a Gaussian smearing of 0.2 eV. Each energy had a search for lower electronic states. rev-vdW-DF2's also tested for a magnet, and the other methods have spin only where it found one. Wavenumbers are with the slab held still, so by the reduced mass the stretch of a bond to one of its atoms is too low, by up to about half where that atom is much the lighter. Reactants and products are each at their lowest found, and apart, from runs that aren't among those timed here. Atoms count as bonded within 1.22 times the sum of their covalent radii plus 0.1 Å, and hollows of different stacking aren't told apart.", "search": "The learned potential PET-MAD began 32 scans, and refined the lowest, which it also tried at 24 other places. Another learned potential climbed from 32 copies of the lowest tops. DFT tried 3 of the lowest paths, and a lower one may exist. Moves between sites and conformers are taken to be faster than the step. One calculator jumped between all these structures, which is the likely cause of any warning on its trajectory's energy.", "known_errors": ["Against 15 barriers of small molecules on Ru, Rh, Ir and NiAl, derived from measurements (three are those of functionals that match molecular beams, one of them RPBE), the mean absolute error was 0.41 eV (46% of the mean size) in rev-vdW-DF2, 0.50 (55%) in r²SCAN+rVV10, 0.35 (39%) in optB88-vdW and 0.16 (18%) in RPBE. On average rev-vdW-DF2 put the 7 from the gas 0.56 eV (77%) too low, the 5 splittings on the surface 0.29 eV (31%) too low and the 3 recombinations 0.28 eV (22%) too high. In rev-vdW-DF2, 29 differences between them of over 0.2 eV (0.87 on average) were 58% off, and 86% had the right sign. So rev-vdW-DF2 missed our pass mark (0.2 eV and 25%, with differences under 50% off and 85% right in sign). RPBE met it. Trends between faces are barely tested. No measured case had a halogen, a precursor or a large ligand, or was on Mo or a silicide.", "In all 26 whole reactions that were checked against tabulated enthalpies (of metal halides, carbonyls and RuO₄), all four methods put the way from the gaseous precursor to the film too far uphill, by a mean 1.6 to 1.9 eV a molecule (47% to 57% of the mean size). Their spread doesn't show this error, and how it's shared among the steps is unknown.", "A random 162 steps were searched again on PET-MAD alone, about three times as hard and from another seed. In rev-vdW-DF2 its top was over 0.1 eV lower (about 14% of a typical barrier) in 24, and that much higher in 11. Only 10 of the lower ones were converged saddles that lead to the products, and those were at most 0.5 eV lower.", "As a test of the program alone, VASP made r²SCAN+rVV10 single points on the same structures for 1099 steps of smaller fragments without spin. Its barriers differed from our DFT code's by a mean 0.004 eV (0.6% of their mean size), and by at most 0.03."], "outcome": "The top is a saddle that was converged on DFT's forces, with a negative curvature along its mode. DFT relaxations from its two sides gave the structures before and after it. Those could stop at 0.05 eV/Å, so either may be a shelf and no true minimum.", "top_above_the_reactants_eV": {"rev-vdW-DF2": 0.16, "r²SCAN+rVV10": 0.15, "optB88-vdW": 0.21, "RPBE": 0.32, "range": "0.17 eV, 81% of their mean size (0.06 eV without RPBE)"}, "reaction_energy_eV": {"rev-vdW-DF2": -0.24, "r²SCAN+rVV10": -0.34, "optB88-vdW": -0.12, "RPBE": -0.23, "range": "0.22 eV, 95% of their mean size (0.22 eV without RPBE)", "signs": "agree"}, "rates": {"about": "By transition-state theory, at kT/h over the highest in free energy of the top and the two sides, with no tunnelling, diffusion or count of equivalent paths. Where two fragments meet, a constant is per site, and is to be multiplied by both coverages. The adsorbate's atoms vibrate harmonically on a rigid slab, with imaginary modes and those under 50 cm⁻¹ raised to that, which understates the entropy of what is loosely bound.", "°C": [200, 300, 400], "forward": {"rev-vdW-DF2_zero_point_change_to_the_top_eV": 0.0, "rev-vdW-DF2_prefactor_over_the_top_at_300_°C_per_s": "2.9e+11", "log10_rate_constant_per_s": {"rev-vdW-DF2": [9.7, 10.0, 10.2], "r²SCAN+rVV10": [9.9, 10.1, 10.3], "optB88-vdW": [9.2, 9.5, 9.8], "RPBE": [8.1, 8.7, 9.1], "range": [1.8, 1.4, 1.2], "range_without_RPBE": [0.7, 0.6, 0.5]}}, "backward": {"rev-vdW-DF2_zero_point_change_to_the_top_eV": -0.01, "rev-vdW-DF2_prefactor_over_the_top_at_300_°C_per_s": "3.4e+11", "log10_rate_constant_per_s": {"rev-vdW-DF2": [7.4, 8.1, 8.6], "r²SCAN+rVV10": [6.4, 7.3, 7.9], "optB88-vdW": [8.1, 8.7, 9.1], "RPBE": [5.8, 6.8, 7.5], "range": [2.3, 1.9, 1.6], "range_without_RPBE": [1.7, 1.4, 1.2]}}}, "in_rev-vdW-DF2": {"apart": {"Al(Me-amd)(CH3)*": "Al to 2 Al and 2 Co; N to 1 Co", "Al(CH3)*": "Al to 2 Al and 2 Co", "Me-amd*": "N to 1 Co (×2)"}, "along_the_path": {"before": {"eV_against_the_top_on_the_structures_mesh": -0.05, "parting_Al1–N16_Å": 2.13, "bonded": "Al to 2 Al and 2 Co; N to 1 Co; N to 1 Al"}, "top": {"eV_against_the_top_on_the_structures_mesh": 0.0, "parting_Al1–N16_Å": 2.65, "bonded": "Al to 2 Al and 2 Co; N to 1 Co; N to 1 Al"}, "after": {"eV_against_the_top_on_the_structures_mesh": -0.42, "parting_Al1–N16_Å": 4.18, "bonded": "Al to 2 Al and 2 Co; N to 1 Co (×2)"}}, "at_the_top": {"bonds_to_the_slab_Å": {"Al1–Co(s)": [2.32, 2.44], "Al1–Al(s)": [2.69, 2.77], "N10–Co(s)": [1.98], "N16–Al(s)": [2.04]}, "own_bonds_Å": {"Al1–C2": 1.97, "C6–N10": 1.47, "N10–C11": 1.33, "C11–C12": 1.51, "C11–N16": 1.36, "N16–C17": 1.47}, "bader_charge_e": 0.18, "bader_charges_e": {"Al1": 1.66, "C2": -0.71, "C6": 0.3, "N10": -1.12, "C11": 0.99, "C12": 0.01, "N16": -1.34, "C17": 0.3}, "work_function_eV": {"clean": 5.0, "with_it": 3.65}, "d_band_centre_of_the_bonded_atoms_when_clean_eV": -0.72, "largest_move_of_a_slab_atom_Å": 0.18, "wavenumbers_cm-1": "32i 67 79 100 107 115 125 137 144 171 208 219 229 248 260 279 315 388 453 525 547 613 615 620 639 797 945 1000 1017 1066 1087 1089 1112 1131 1160 1334 1353 1362 1394 1398 1402 1404 1411 1425 1431 1451 1460 1493 2788 2898 2909 2922 2948 2962 2972 2984 2996 3006 3007 3076", "structure_Å": "Al1 0.00 0.00 1.76; C2 -0.39 0.21 3.68; H3 0.21 1.00 4.16; H4 -0.24 -0.72 4.24; H5 -1.45 0.50 3.78; C6 1.88 -4.71 2.57; H7 1.31 -4.56 3.50; H8 2.80 -5.29 2.78; H9 1.25 -5.32 1.91; N10 2.20 -3.44 1.89; C11 2.39 -2.37 2.66; C12 2.69 -2.50 4.13; H13 2.85 -3.54 4.43; H14 1.88 -2.08 4.74; H15 3.60 -1.94 4.36; N16 2.37 -1.14 2.09; C17 2.90 -0.03 2.89; H18 2.45 0.02 3.89; H19 2.67 0.92 2.38; H20 4.00 -0.10 2.98; Al(s) -1.61 1.27 -0.10; Al(s) 1.84 -1.07 0.11; Co(s) 0.88 1.21 -0.16; Co(s) -0.70 -1.06 -0.18; Co(s) 2.52 -3.48 -0.06"}}, "run_times": ["a search for a fragment's poses with the learned potential PET-MAD (84 atoms): 1,103 s on 16 vCPUs (Intel Xeon).", "a search for a step's saddles with the learned potential PET-MAD (84 atoms): 982 s on 16 vCPUs (AMD EPYC).", "rev-vdW-DF2 search for a saddle and its ends in our DFT code, with the learned potential PET-MAD choosing the steps, 2 runs (84 atoms): 237 to 339 s each on 16 vCPUs (AMD EPYC).", "rev-vdW-DF2 relaxation of a slab in our DFT code (64 atoms): 17 s on 16 vCPUs (AMD EPYC).", "rev-vdW-DF2 single point on a slab in our DFT code, with a search for lower electronic states, 3 runs (64 to 84 atoms): 11 to 385 s each on 16 vCPUs (AMD EPYC).", "r²SCAN+rVV10 single point on a slab in our DFT code, with a search for lower electronic states, 2 runs (64 to 84 atoms): 66 to 96 s each on 16 vCPUs (AMD EPYC).", "optB88-vdW single point on a slab in our DFT code, with a search for lower electronic states, 2 runs (64 to 84 atoms): 23 to 39 s each on 16 vCPUs (AMD EPYC).", "RPBE single point on a slab in our DFT code, with a search for lower electronic states, 2 runs (64 to 84 atoms): 18 to 23 s each on 16 vCPUs (AMD EPYC).", "searches for saddles and their ends with a learned potential, and not DFT (84 atoms): 8 s on one shared H100.", "rev-vdW-DF2 force constants of an adsorbate by finite differences in our DFT code, 4 runs (84 atoms): 279 to 436 s each on 16 vCPUs (AMD EPYC, Intel Xeon)."]}